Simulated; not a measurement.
{"formula": "Ca2Sc2Sb2P", "space_group": "I4/mmm", "property": "plasma frequency and Fermi velocity", "method": {"name": "r²SCAN+rVV10", "program": "The DFT code and BoltzTraP2 26.3.1", "known_error": "In our tests on 28 metals, its plasma frequencies missed the measured ones by 13% in the median and were mostly too high, most of all in the magnets Fe and FeSn, at 1.7 and 2.6 times the measured."}, "notes": ["BoltzTraP2 interpolated the bands from 264 irreducible k-points. The sums over the Fermi surface are at 300 K, without spin–orbit coupling. The plasma frequency is Drude's, unscreened. All electrons are taken to have one mean free path λ, which isn't calculated. Correlations that make electrons heavier are left out."], "values": {"plasma_frequency_eV": 2.27, "rms_fermi_velocity_1e5_m_per_s": 2.97, "resistivity_times_mean_free_path_1e-16_ohm_m2": 30.5, "lowest_plasma_frequency_eV": 1.03, "highest_plasma_frequency_eV": 2.69, "resistivity_times_mean_free_path_along_best_axis_1e-16_ohm_m2": 22.0, "resistivity_times_mean_free_path_along_worst_axis_1e-16_ohm_m2": 134}, "structure": {"cell": {"a": 4.862, "c": 16.007}, "sites": [["Ca", "4e", 0, 0, 0.1732], ["Sc", "4c", 0, 0.5, 0], ["Sb", "4e", 0, 0, 0.3704], ["P", "2a", 0, 0, 0]], "relaxed_in": "r²SCAN+rVV10", "starting_structure": "a calculated one from the Alexandria database"}, "ground_state": {"method": "r²SCAN+rVV10", "program": "dft", "energy_above_hull_meV_per_atom": 98, "magnetic_order": "none"}, "notes_on_the_results": {"notes": ["The plasma frequency is 2.69 eV in the ab plane and 1.03 along c, with a root mean square of 2.27. On their own k-mesh, these sums have 0.61 states per eV and atom at the Fermi level.", "The resistivity times λ is 22.0 × 10⁻¹⁶ Ω m² in the ab plane and 134 along c, with a harmonic mean of 30.5."]}, "run_times": {"this_property": ["r²SCAN+rVV10 single point with band energies (7 atoms, 243 k-points, bands at 46 k-points): 11 s on 4 vCPUs (AMD EPYC).", "r²SCAN+rVV10 single point with band energies, 4 runs (7 atoms, 243 k-points): from 6 s (bands at 108 k-points) to 11 s (bands at 320 k-points) on 16 vCPUs (AMD EPYC), summing to 36 s.", "BoltzTraP2, band interpolation and Boltzmann transport, 3 runs (7 atoms, 6 bands): from 3 s (46 irreducible k-points) to 3 s (264 irreducible k-points) on 4 vCPUs (AMD EPYC), summing to 9 s.", "Together these used 11 vCPU-minutes."]}}